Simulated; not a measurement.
{"material": "Fd-3m PrMg₂(100) on Fd-3m SrPd₂(100)", "family": "joints between two conductors", "design": {"substrate": "SrPd2", "film": "PrMg2", "fit": 1}, "method": "One abrupt interface between two stoichiometric slabs in vacuum, at 0 K, with the film strained to the substrate. Indices are on the axes of each space group's standard setting. Each crystal was relaxed beforehand in r²SCAN+rVV10 in VASP. The learned potential PET-MAD ranked its faces and endings, and with D3 chose the arrangement, and but for magnetic metals and some other magnets set the film's thinning and inner displacements and each slab's far face, which DFT holds as they are. r²SCAN+rVV10 in our DFT code (PAW, 480 eV, dipole correction) relaxed up to 6 Å on each side of the interface, and the same atoms of each slab alone, for up to three pairs of endings. The values are those of the pair with the highest work of separation less the cost of its two cuts, which is the potential's less what the bare slabs gain in DFT.", "check_against_measurements": {"summary": "The works were compared with published values for 30 pairs. The 6 pairs of solid elements, whose values rest on estimated surface energies, were 0.27 J/m² off (root mean square), but the 24 of a metal on a carbide, nitride or boride, mostly measured as liquid drops and then raised by 28% (the median by which the solid metals' calculated surface energies exceed their liquids' measured surface tensions), were 1.3 J/m² too high on average, and their differences hardly beat predicting none (1.15 against 1.26 J/m²). The work functions of 41 faces, nearly all of elements, were 0.31 eV off, and 0.11 eV too low on average. Works between other compounds, and the distance, are unchecked. About a fifth of the library was added after this comparison: most of its magnets, ordered alloys and semimetals, every crystal of over 24 atoms, and those with Pr, Nd or a noble gas.", "properties": {"work of separation": {"bar": "missed, with an error in a change of 1.18 J/m², against a bar of 0.45 and 1.44 for predicting no change", "least_change_taken_as_resolved": "1.45 J/m²"}, "contact potential": {"bar": "missed, with an error in a change of 0.41 eV, against a bar of 0.30 and 0.82 for predicting no change", "least_change_taken_as_resolved": "0.45 eV"}}}, "warnings": ["The 4f electrons of Pr are held in the core, as for a trivalent atom, by pslibrary's PAW files with an added f projector that was set by agreement with VASP.", "Nothing tests how far the two crystals would react in time, or whether this interface could be grown. Other faces, endings or oxygen contents can give very different values."], "caution": "Some of these results are doubtful; see the notes after them.", "substrate": {"formula": "SrPd2", "space_group": "Fd-3m", "lattice_lengths_A": [7.834, 7.834, 7.834], "face": "(100)", "cells_in_the_ending": 1, "outer_planes_before_relaxing": "Pd₂, Sr at 1.0 Å, Pd₂ at 2.0 Å, Sr at 2.9 Å", "on_the_relaxed_bare_face": "each element's outermost atom lies at a depth of 0.0 Å for Pd and 0.3 Å for Sr", "bare_work_function_eV": 3.87}, "film": {"formula": "PrMg2", "space_group": "Fd-3m", "lattice_lengths_A": [8.689, 8.689, 8.689], "face": "(100)", "cells_in_the_ending": 1, "outer_planes_before_relaxing": "Pr, Mg₂ at 1.1 Å, Pr at 2.2 Å", "on_the_relaxed_bare_face": "each element's outermost atom lies at a depth of 0.0 Å for Pr and 0.7 Å for Mg", "note": "The lattice lengths are the unstrained crystal's, and the bare levels the strained film's.", "bare_work_function_eV": 3.04}, "fit": "4 cells of PrMg₂(100) on 5 of SrPd₂(100), with [011] along [01-3], in 153.4 Å² and 162 atoms; the film is strained by +0.8% and +0.8% in the plane and −0.4% along its normal", "values": {"work_of_separation_J_per_m2": 2.49, "shortest_distance_across_A": 2.57, "contact_potential_eV": -0.83}, "standard_errors": {}, "definitions": {"work_of_separation_J_per_m2": "The energy to part the interface into two relaxed slabs, with the film still strained.", "shortest_distance_across_A": "The shortest distance between an atom of the substrate and one of the film.", "contact_potential_eV": "The film's work function less the substrate's, on the bare faces that join."}, "search": ["the learned potential PET-MAD, with D3's dispersion, relaxed 120 placings of 9 pairs of endings, and has a work of separation of 2.67 J/m² for this one", "SrPd₂ ends, before relaxing and in one cell of its face, in Pd₂, Sr at 1.0 Å, Pd₂ at 2.0 Å, Sr at 2.9 Å", "PrMg₂ ends, before relaxing and in one cell of its face, in Pr, Mg₂ at 1.1 Å, Pr at 2.2 Å", "the potential has no spin, and was given La in place of Pr"], "other_endings": ["in the same DFT with PrMg₂ ending in Mg, Pr at 1.1 Å, Mg₂ at 2.2 Å (the cut goes through a plane of Mg₂, and leaves it partly filled, with Mg), which ranks 0.32 J/m² behind: contact potential −0.60 eV and work of separation 2.30 J/m², with a bare work function of 3.27 eV for PrMg₂ and Mg–Pd nearest across (its joined cell's furthest atom, of Mg, moved 2.74 Å; less sure, for a rearranged joined cell, a rearranged bare slab and a slab that may have changed form)", "in the same DFT with PrMg₂ ending in Mg₂, Pr at 1.1 Å, Mg₂ at 2.2 Å, which ranks 0.42 J/m² behind: contact potential −0.34 eV and work of separation 2.13 J/m², with a bare work function of 3.53 eV for PrMg₂ and Mg–Pd nearest across (its joined cell's furthest atom, of Mg, moved 0.87 Å)"], "bonding": "shortest distance across 2.57 Å (Mg–Pd, the film's atom first); contacts within 1.17 times their covalent radii and 0.7 Å of both atoms' shortest: Mg–Pd 10.4 per nm² at 2.57–2.92 Å, Pr–Pd 16.9 per nm² at 2.66–3.36 Å, Pr–Sr 2.6 per nm² at 3.27–3.41 Å", "structure": {"cell_A": [[5.539, 11.078, 0.0], [-11.078, 5.539, 0.0], [0.0, 0.0, 38.4]], "symbols": "Sr Pd Pd Sr Pd Pd Sr Pd Pd Sr Pd Pd Sr Pd Pd Sr Pd Pd Sr Pd Pd Sr Pd Pd Sr Pd Pd Sr Pd Pd Sr Pd Pd Sr Pd Pd Sr Pd Pd Sr Pd Pd Sr Pd Pd Sr Pd Pd Sr Pd Pd Sr Pd Pd Sr Pd Pd Sr Pd Pd Sr Pd Pd Sr Pd Pd Sr Pd Pd Sr Pd Pd Sr Pd Pd Sr Pd Pd Sr Pd Pd Sr Pd Pd Sr Pd Pd Sr Pd Pd Mg Mg Pr Mg Mg Pr Mg Mg Pr Mg Mg Pr Mg Mg Pr Mg Mg Pr Mg Mg Pr Mg Mg Pr Mg Mg Pr Mg Mg Pr Mg Mg Pr Mg Mg Pr Mg Mg Pr Mg Mg Pr Mg Mg Pr Mg Mg Pr Mg Mg Pr Mg Mg Pr Mg Mg Pr Mg Mg Pr Mg Mg Pr Mg Mg Pr Mg Mg Pr Mg Mg Pr", "substrate_atoms": 90, "positions_from_the_learned_potential_A": [[-0.0, 5.54, 7.42], [-4.11, 8.31, 8.52], [-1.43, 8.31, 8.52], [-2.77, 5.54, 9.57], [-5.54, 9.71, 10.4], [-5.54, 6.92, 10.41], [-2.77, 8.31, 11.45], [-1.38, 5.54, 12.39], [-4.16, 5.54, 12.39], [-0.01, 8.36, 13.38], [-2.77, 6.97, 14.32], [-2.78, 9.78, 14.35], [-5.56, 5.5, 15.24], [-4.13, 8.43, 16.31], [-1.44, 8.46, 16.28], [-2.78, 5.54, 17.04], [-5.76, 9.68, 18.38], [-5.47, 6.82, 18.14], [-0.0, 11.08, 7.42], [-4.11, 13.85, 8.52], [-1.43, 13.85, 8.52], [-2.77, 11.08, 9.57], [-5.54, 15.25, 10.4], [-5.54, 12.46, 10.41], [-2.77, 13.85, 11.45], [-1.38, 11.08, 12.39], [-4.16, 11.08, 12.39], [0.01, 13.8, 13.38], [-2.75, 12.53, 14.39], [-8.28, 4.19, 14.39], [-5.56, 11.14, 15.35], [-4.12, 13.98, 16.39], [-1.29, 13.98, 16.42], [-2.85, 11.52, 17.31], [-5.0, 15.22, 18.59], [-6.1, 12.47, 18.59], [-5.54, 5.54, 7.42], [-9.65, 8.31, 8.52], [-6.97, 8.31, 8.52], [-8.31, 5.54, 9.57], [0.0, 4.17, 10.4], [0.0, 1.38, 10.41], [-8.31, 8.31, 11.45], [-6.92, 5.54, 12.39], [-9.69, 5.54, 12.39], [-5.5, 8.35, 13.35], [-8.31, 6.94, 14.28], [-8.31, 9.68, 14.28], [-5.52, 16.56, 15.35], [1.28, 2.77, 16.14], [-6.81, 8.3, 16.14], [-8.31, 6.06, 17.25], [-0.08, 4.27, 18.13], [0.22, 1.4, 18.38], [-5.54, 11.08, 7.42], [1.42, 8.31, 8.52], [4.11, 8.31, 8.52], [2.77, 5.54, 9.57], [0.0, 9.71, 10.4], [0.0, 6.92, 10.41], [2.77, 8.31, 11.45], [-6.92, 11.08, 12.39], [1.38, 5.54, 12.39], [-5.54, 13.85, 13.39], [2.75, 6.89, 14.39], [2.76, 9.63, 14.39], [0.02, 5.59, 15.25], [1.3, 8.17, 16.42], [-6.95, 13.72, 16.37], [-8.3, 10.53, 17.25], [-0.32, 9.7, 18.52], [-0.69, 7.0, 18.41], [-0.0, 0.0, 7.42], [-4.11, 2.77, 8.52], [-1.43, 2.77, 8.52], [2.77, 11.08, 9.57], [-5.54, 4.17, 10.4], [0.0, 12.46, 10.41], [-2.77, 2.77, 11.45], [4.16, 11.08, 12.39], [1.38, 11.08, 12.39], [-0.03, 2.74, 13.35], [2.79, 12.38, 14.35], [-2.77, 4.11, 14.32], [0.01, 11.08, 15.42], [-4.09, 2.61, 16.29], [-1.4, 2.65, 16.3], [2.87, 10.62, 17.32], [-4.89, 4.08, 18.39], [0.31, 12.45, 18.52], [2.07, 8.28, 30.97], [0.69, 5.54, 30.98], [-6.92, 11.07, 29.94], [1.36, 10.38, 28.92], [4.17, 8.98, 28.92], [1.38, 6.92, 27.96], [-7.62, 9.68, 26.75], [-6.24, 12.45, 26.76], [2.76, 9.68, 25.68], [2.76, 6.22, 24.6], [-0.01, 7.6, 24.6], [-5.54, 13.83, 23.56], [2.17, 8.37, 22.49], [0.83, 5.54, 22.43], [-6.79, 10.94, 21.11], [1.38, 10.6, 20.38], [4.27, 9.1, 20.32], [1.77, 7.4, 19.19], [-3.47, 11.05, 30.97], [-4.85, 8.31, 30.98], [-1.38, 8.3, 29.94], [-4.18, 13.15, 28.92], [-1.37, 11.75, 28.92], [-4.16, 9.68, 27.96], [-2.08, 6.91, 26.75], [-0.7, 9.68, 26.76], [-2.78, 12.45, 25.68], [-2.78, 8.99, 24.6], [-5.55, 10.37, 24.6], [-0.01, 11.06, 23.63], [-3.46, 10.97, 22.44], [-4.79, 8.17, 22.4], [-1.18, 8.37, 21.47], [-4.27, 13.01, 20.31], [-1.38, 11.54, 20.38], [-3.33, 8.69, 19.1], [-0.7, 2.75, 30.97], [3.46, 11.08, 30.98], [-9.69, 5.53, 29.94], [-1.41, 4.84, 28.92], [1.4, 3.44, 28.92], [-1.39, 1.38, 27.96], [-4.85, 15.22, 26.75], [-9.01, 6.91, 26.76], [-0.01, 4.14, 25.68], [-0.01, 0.68, 24.6], [-2.78, 2.06, 24.6], [-8.32, 8.29, 23.43], [-0.76, 2.88, 22.39], [3.46, 11.16, 22.43], [-9.85, 5.67, 21.1], [-1.28, 5.28, 20.34], [1.35, 3.42, 20.12], [-2.23, 2.4, 19.07], [-6.24, 5.51, 30.97], [-2.08, 13.85, 30.98], [-4.15, 2.76, 29.94], [-6.95, 7.61, 28.92], [-4.14, 6.21, 28.92], [-6.93, 4.15, 27.96], [0.69, 12.45, 26.75], [-3.47, 4.14, 26.76], [-5.55, 6.91, 25.68], [-5.55, 3.45, 24.6], [-8.31, 4.83, 24.6], [-2.78, 5.52, 23.5], [-6.38, 5.51, 22.43], [-2.18, 13.76, 22.49], [-4.36, 2.7, 21.47], [-6.9, 7.65, 20.12], [-4.27, 5.78, 20.33], [-1.79, 14.73, 19.21]], "relaxed_positions_A": [[-0.0, 5.54, 7.42], [-4.11, 8.31, 8.52], [-1.43, 8.31, 8.52], [-2.77, 5.54, 9.57], [-5.54, 9.71, 10.4], [-5.54, 6.92, 10.41], [-2.77, 8.31, 11.45], [-1.38, 5.54, 12.39], [-4.16, 5.54, 12.39], [-0.0, 8.36, 13.37], [-2.77, 6.98, 14.33], [-2.78, 9.78, 14.35], [-5.56, 5.5, 15.24], [-4.14, 8.45, 16.31], [-1.47, 8.48, 16.3], [-2.77, 5.54, 17.04], [-5.77, 9.7, 18.38], [-5.45, 6.87, 18.13], [-0.0, 11.08, 7.42], [-4.11, 13.85, 8.52], [-1.43, 13.85, 8.52], [-2.77, 11.08, 9.57], [-5.54, 15.25, 10.4], [-5.54, 12.46, 10.41], [-2.77, 13.85, 11.45], [-1.38, 11.08, 12.39], [-4.16, 11.08, 12.39], [0.0, 13.8, 13.37], [-2.75, 12.52, 14.39], [-8.28, 4.19, 14.39], [-5.57, 11.13, 15.33], [-4.12, 13.96, 16.36], [-1.31, 13.97, 16.43], [-2.89, 11.47, 17.33], [-4.93, 15.18, 18.61], [-6.16, 12.51, 18.61], [-5.54, 5.54, 7.42], [-9.65, 8.31, 8.52], [-6.97, 8.31, 8.52], [-8.31, 5.54, 9.57], [0.0, 4.17, 10.4], [0.0, 1.38, 10.41], [-8.31, 8.31, 11.45], [-6.92, 5.54, 12.39], [-9.69, 5.54, 12.39], [-5.52, 8.34, 13.34], [-8.31, 6.93, 14.28], [-8.31, 9.69, 14.28], [-5.51, 16.57, 15.33], [1.3, 2.77, 16.16], [-6.84, 8.31, 16.16], [-8.29, 6.03, 17.25], [-0.1, 4.21, 18.13], [0.22, 1.38, 18.38], [-5.54, 11.08, 7.42], [1.42, 8.31, 8.52], [4.11, 8.31, 8.52], [2.77, 5.54, 9.57], [0.0, 9.71, 10.4], [0.0, 6.92, 10.41], [2.77, 8.31, 11.45], [-6.92, 11.08, 12.39], [1.38, 5.54, 12.39], [-5.54, 13.85, 13.37], [2.74, 6.89, 14.39], [2.75, 9.64, 14.39], [0.02, 5.58, 15.24], [1.31, 8.19, 16.43], [-6.95, 13.74, 16.35], [-8.33, 10.58, 17.25], [-0.29, 9.68, 18.52], [-0.61, 6.98, 18.33], [-0.0, 0.0, 7.42], [-4.11, 2.77, 8.52], [-1.43, 2.77, 8.52], [2.77, 11.08, 9.57], [-5.54, 4.17, 10.4], [0.0, 12.46, 10.41], [-2.77, 2.77, 11.45], [4.16, 11.08, 12.39], [1.38, 11.08, 12.39], [-0.02, 2.75, 13.34], [2.78, 12.38, 14.35], [-2.77, 4.11, 14.33], [0.0, 11.08, 15.44], [-4.07, 2.6, 16.3], [-1.4, 2.63, 16.31], [2.89, 10.67, 17.34], [-4.94, 4.1, 18.32], [0.29, 12.47, 18.52], [2.07, 8.29, 31.0], [0.69, 5.55, 31.0], [-6.92, 11.07, 29.96], [1.36, 10.39, 28.95], [4.17, 8.99, 28.95], [1.38, 6.92, 27.98], [-7.62, 9.68, 26.78], [-6.24, 12.45, 26.78], [2.76, 9.68, 25.7], [2.76, 6.22, 24.62], [-0.0, 7.61, 24.62], [-5.54, 13.84, 23.58], [2.21, 8.38, 22.52], [0.85, 5.57, 22.43], [-6.79, 10.9, 21.11], [1.38, 10.62, 20.38], [4.32, 9.15, 20.36], [1.84, 7.46, 19.25], [-3.47, 11.06, 31.0], [-4.85, 8.32, 31.0], [-1.38, 8.3, 29.96], [-4.18, 13.16, 28.95], [-1.37, 11.76, 28.95], [-4.16, 9.69, 27.98], [-2.08, 6.91, 26.78], [-0.7, 9.68, 26.78], [-2.77, 12.45, 25.7], [-2.77, 8.99, 24.62], [-5.54, 10.38, 24.62], [-0.0, 11.07, 23.66], [-3.46, 10.94, 22.44], [-4.78, 8.17, 22.39], [-1.05, 8.42, 21.51], [-4.32, 12.98, 20.35], [-1.39, 11.53, 20.38], [-3.28, 8.6, 19.12], [-0.7, 2.75, 31.0], [3.46, 11.09, 31.0], [-9.69, 5.53, 29.96], [-1.41, 4.85, 28.95], [1.4, 3.45, 28.95], [-1.39, 1.38, 27.98], [-4.85, 15.22, 26.78], [-9.01, 6.91, 26.78], [-0.0, 4.15, 25.7], [-0.0, 0.68, 24.62], [-2.77, 2.07, 24.62], [-8.31, 8.3, 23.46], [-0.77, 2.89, 22.39], [3.45, 11.2, 22.44], [-9.85, 5.7, 21.11], [-1.23, 5.36, 20.32], [1.34, 3.43, 20.14], [-2.27, 2.48, 19.11], [-6.24, 5.52, 31.0], [-2.08, 13.86, 31.0], [-4.15, 2.76, 29.96], [-6.94, 7.62, 28.95], [-4.14, 6.22, 28.95], [-6.93, 4.15, 27.98], [0.69, 12.45, 26.78], [-3.47, 4.15, 26.78], [-5.54, 6.92, 25.7], [-5.54, 3.45, 24.62], [-8.31, 4.84, 24.62], [-2.78, 5.53, 23.44], [-6.4, 5.49, 22.42], [-2.22, 13.76, 22.51], [-4.49, 2.65, 21.51], [-6.88, 7.64, 20.14], [-4.32, 5.71, 20.31], [-1.85, 14.68, 19.25]], "largest_force_eV_per_A": 0.048}, "notes_on_the_results": {"warnings": ["The joined cell has rearranged, moving an atom of Pr in PrMg₂ by 1.4 Å, and another search could end elsewhere."]}, "run_times": ["structure search with the learned potential PET-MAD and D3 (162 atoms): 429 s on 16 vCPUs (Intel Xeon).", "r²SCAN+rVV10 relaxation of a slab in our DFT code, 7 runs (72 to 162 atoms): 39 to 1,902 s each on 16 vCPUs (AMD EPYC).", "r²SCAN+rVV10 single point of a slab in our DFT code, 3 runs (162 atoms): 392 to 438 s each on 60 vCPUs (AMD EPYC).", "r²SCAN+rVV10 single point of a slab in our DFT code, 4 runs (72 to 90 atoms): 44 to 148 s each on 16 vCPUs (AMD EPYC)."]}